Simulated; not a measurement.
{"formula": "PtAsS", "space_group": "P2_13", "property": "Bader charges", "method": {"name": "r²SCAN, with Bader's analysis of the density", "program": "our DFT code", "known_error": "In our tests on over 100 crystals, our DFT code's and VASP's mean charges of an element differed by 0.01 e in the median, and by about 0.3 e at most, in perchlorates, where our DFT code's match a calculation with all the electrons."}, "notes": ["A Bader charge is not an oxidation state: in a salt it's usually smaller, and in an alloy it also counts how the atoms share the space.", "Our own script averages the atoms' charges, and gives any maximum of the density on a bond between two like atoms of a non-metal or metalloid to those atoms.", "Electrons between the atoms, as in an electride, count as an atom's unless the density has a maximum there.", "The values leave out spin–orbit coupling."], "values": {"mean_charges_e": {"Pt": -0.04, "As": 0.52, "S": -0.49}, "mean_basin_volumes_Å3": {"Pt": 18.7, "As": 16.5, "S": 18.4}}, "structure": {"cell": {"a": 5.987}, "sites": [["Pt", "4a", 0.0018, 0.0018, 0.0018], ["As", "4a", 0.6145, 0.6145, 0.6145], ["S", "4a", 0.3919, 0.3919, 0.3919]], "relaxed_in": "r²SCAN", "starting_structure": "a calculated one from the Materials Project"}, "ground_state": {"method": "r²SCAN", "program": "our DFT code", "energy_above_hull_meV_per_atom": 72, "magnetic_order": "none"}, "run_times": {"this_property": ["Our DFT code, r²SCAN single point with Bader charges (12 atoms, 432 k-points): 19 s on 4 vCPUs (AMD EPYC)."]}}